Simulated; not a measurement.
{"series": "Al through openings in monolayer GaS", "what_changes": "the opening", "about": "These values are gathered from the members' own records, and the series may have further members that aren't given here. A pair of members is compared in the methods that have both. The methods disagree on it if two put it in opposite orders, each by more than any stated margin, and it's otherwise too close to tell if one is within that margin. Signs are counted likewise. A percentage is null where the mean size is within the margin. Agreement between methods doesn't show that they're right.", "quantities": [{"quantity": "the barrier for one neutral atom to pass through, from where it lands on the upper face (0 where it falls into the opening; a low one can hide a deep trap, as it leaves out the energy to get away), in eV", "methods_and_checks": ["Plane-wave PAW DFT in our DFT code, on a neutral, free-standing sheet. r²SCAN+rVV10 (in TaS₂ and NbS₂, rev-vdW-DF2) relaxed the minima and paths, which the learned potential PET-MAD-S 1.6 proposed, and the other functionals are single points at its structures. The barriers are unchecked, as we found no measured one for a metal's passage through a known opening. Against related measurements, mostly on supported sheets or bulk crystals, r²SCAN+rVV10 missed two of our marks. Taking a top under the free atom's energy plus 0.3 eV as passable, it gave 4 of 5 reported outcomes (3 of them inferred with DFT's help), but not the only one that was blocked, Au at bilayer silica. For K on graphene it gave a binding 46% (0.46 eV) stronger, and a height just over 7% lower, than those on graphite, against marks of 25% and 7%. It met our marks on 6 bond lengths in graphene's holes (1.2% off on average; 4 are EXAFS fits of N-doped carbon powders) and on adatoms' sites and magnetism (5 of 6 right, but not Co's site). The search can miss a lower path or minimum. A second one, with other random starts and twice the effort, moved 5 of 58 random cases' barriers by over 0.1 eV: one down by 0.4 eV (53%), and four up by 8 to 14%. Another learned potential led DFT to a barrier over 0.1 eV lower in 2 of 27 (by 4 to 5%), and to such a deeper minimum in 1 of 28 (by 7% of its binding). Cells about twice as large moved 10 barriers by 0.05 eV on average (1.5% of their mean, but 45% of the smallest), and their binding energies by up to 7%, though the cases that depend most on the k-mesh weren't among them. In 4 cases VASP, on the same structures, differed by up to 0.02 eV in the barrier (at most 8%) and up to 0.13 eV in the binding energy (29% of that one)."], "members": [{"member": "no defect", "r²SCAN+rVV10": 1.22, "HSE06+rVV10": 1.24, "rev-vdW-DF2": 1.62, "RPBE": 1.63}, {"member": "one S vacancy in the upper face", "note": "A trap lies on the path, out of which the atom has to climb about 3.0 eV in r²SCAN+rVV10, more than the barrier from above. On the way from below the atom meets a trap, out of which it has to climb about 2.6 eV in r²SCAN+rVV10, more than the barrier from that side.", "r²SCAN+rVV10": 1.68, "HSE06+rVV10": 1.83, "rev-vdW-DF2": 1.62, "RPBE": 1.54}], "agreement": {"margin": 0.1, "all methods": {"on_each_member's_sign": {"agree": 2, "disagree": 0}, "on_each_pair's_order": {"agree": 0, "disagree": 0, "too_close_to_tell": 1}}, "HSE06+rVV10 against r²SCAN+rVV10": {"on_each_member's_sign": {"agree": 2, "disagree": 0}, "on_each_pair's_order": {"agree": 1, "disagree": 0}, "mean_difference": 0.085, "mean_absolute_difference_as_percent_of_the_mean_size": 5.9, "mean_absolute_difference_in_changes_between_members_as_percent_of_their_mean_size": 28.3}, "rev-vdW-DF2 against r²SCAN+rVV10": {"on_each_member's_sign": {"agree": 2, "disagree": 0}, "on_each_pair's_order": {"agree": 0, "disagree": 0, "too_close_to_tell": 1}, "mean_difference": 0.17, "mean_absolute_difference_as_percent_of_the_mean_size": 15.9, "mean_absolute_difference_in_changes_between_members_as_percent_of_their_mean_size": 100.0}, "RPBE against r²SCAN+rVV10": {"on_each_member's_sign": {"agree": 2, "disagree": 0}, "on_each_pair's_order": {"agree": 0, "disagree": 0, "too_close_to_tell": 1}, "mean_difference": 0.135, "mean_absolute_difference_as_percent_of_the_mean_size": 19.0, "mean_absolute_difference_in_changes_between_members_as_percent_of_their_mean_size": 119.6}}}, {"quantity": "the atom's binding energy in the deepest minimum that was found at the opening with the sheet's atoms in their places, from the free atom (positive where it binds), in eV", "methods_and_checks": ["Plane-wave PAW DFT in our DFT code, on a neutral, free-standing sheet. r²SCAN+rVV10 (in TaS₂ and NbS₂, rev-vdW-DF2) relaxed the minima and paths, which the learned potential PET-MAD-S 1.6 proposed, and the other functionals are single points at its structures. The barriers are unchecked, as we found no measured one for a metal's passage through a known opening. Against related measurements, mostly on supported sheets or bulk crystals, r²SCAN+rVV10 missed two of our marks. Taking a top under the free atom's energy plus 0.3 eV as passable, it gave 4 of 5 reported outcomes (3 of them inferred with DFT's help), but not the only one that was blocked, Au at bilayer silica. For K on graphene it gave a binding 46% (0.46 eV) stronger, and a height just over 7% lower, than those on graphite, against marks of 25% and 7%. It met our marks on 6 bond lengths in graphene's holes (1.2% off on average; 4 are EXAFS fits of N-doped carbon powders) and on adatoms' sites and magnetism (5 of 6 right, but not Co's site). The search can miss a lower path or minimum. A second one, with other random starts and twice the effort, moved 5 of 58 random cases' barriers by over 0.1 eV: one down by 0.4 eV (53%), and four up by 8 to 14%. Another learned potential led DFT to a barrier over 0.1 eV lower in 2 of 27 (by 4 to 5%), and to such a deeper minimum in 1 of 28 (by 7% of its binding). Cells about twice as large moved 10 barriers by 0.05 eV on average (1.5% of their mean, but 45% of the smallest), and their binding energies by up to 7%, though the cases that depend most on the k-mesh weren't among them. In 4 cases VASP, on the same structures, differed by up to 0.02 eV in the barrier (at most 8%) and up to 0.13 eV in the binding energy (29% of that one)."], "members": [{"member": "no defect", "r²SCAN+rVV10": 0.8, "HSE06+rVV10": 0.89, "rev-vdW-DF2": 1.0, "RPBE": 0.59}, {"member": "one S vacancy in the upper face", "note": "In r²SCAN+rVV10 a minimum with an atom of the sheet out of its place lies 1.11 eV deeper.", "r²SCAN+rVV10": 2.3, "HSE06+rVV10": 2.31, "rev-vdW-DF2": 1.77, "RPBE": 1.26}], "agreement": {"margin": 0.1, "all methods": {"on_each_member's_sign": {"agree": 2, "disagree": 0}, "on_each_pair's_order": {"agree": 1, "disagree": 0}}, "HSE06+rVV10 against r²SCAN+rVV10": {"on_each_member's_sign": {"agree": 2, "disagree": 0}, "on_each_pair's_order": {"agree": 1, "disagree": 0}, "mean_difference": 0.05, "mean_absolute_difference_as_percent_of_the_mean_size": 3.2, "mean_absolute_difference_in_changes_between_members_as_percent_of_their_mean_size": 5.3}, "rev-vdW-DF2 against r²SCAN+rVV10": {"on_each_member's_sign": {"agree": 2, "disagree": 0}, "on_each_pair's_order": {"agree": 1, "disagree": 0}, "mean_difference": -0.165, "mean_absolute_difference_as_percent_of_the_mean_size": 23.5, "mean_absolute_difference_in_changes_between_members_as_percent_of_their_mean_size": 48.7}, "RPBE against r²SCAN+rVV10": {"on_each_member's_sign": {"agree": 2, "disagree": 0}, "on_each_pair's_order": {"agree": 1, "disagree": 0}, "mean_difference": -0.625, "mean_absolute_difference_as_percent_of_the_mean_size": 40.3, "mean_absolute_difference_in_changes_between_members_as_percent_of_their_mean_size": 55.3}}}]}